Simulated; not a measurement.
{"formula": "LaCu3Ti4O12", "space_group": "Im-3", "property": "magnetic ground state among collinear orders", "method": {"name": "r²SCAN+U (U = 1.4 eV on Ti)", "program": "dft", "known_error": "On oxides and halides with a U in our tests, it told rightly whether a magnet has a net moment or is an antiferromagnet in 158 of 184, missed measured ordered moments by 0.3 μB on average, and gave an order to 10 of 11 that really have none. Its competing phases and elements may have used any of our builds. Put on one zero, their energies agreed within 0.13 meV per atom in nine of ten, but about one magnetic run in fifty ended in another state."}, "notes": ["The moments are spins alone, and a site's is that within a sphere whose radius is about 0.4 of its atom's shortest bond.", "r²SCAN binds monovalent Cu in oxides too weakly against divalent Cu and the metal, by about 0.1 eV for each Cu atom in our test against measurement. So it makes Cu₂O unstable against CuO and Cu, though the real one is stable."], "caution": "Some of these results are doubtful; see the notes after them.", "structure": {"cell": {"a": 7.471}, "sites": [["La", "2a", 0, 0, 0], ["Cu", "6b", 0, 0.5, 0.5], ["Ti", "8c", 0.25, 0.25, 0.25], ["O", "24g", 0, 0.1799, 0.2994]], "relaxed_in": "r²SCAN+U (U = 1.4 eV on Ti)", "starting_structure": "a calculated one from the Alexandria database"}, "values": {"magnetic_order": "ferromagnetic", "kind_of_order_is_decided_in_this_method": false, "net_moment_μB_per_formula_unit": 2.0, "magnetisation_T": 0.11, "site_moments_μB": {"Cu": 0.5, "O": 0.05}, "spin_polarisation_at_fermi_level_percent": -100, "whole_band_gap_of_the_insulating_spin_eV": 1.44, "list_of_orders": [{"order": "parallel spins", "energy_meV_per_magnetic_atom": 0}, {"order": "spins opposed in 2/3 of the Cu–Cu pairs at 3.74 Å and 2/3 at 5.28 Å", "energy_meV_per_magnetic_atom": 1.9}, {"order": "spins opposed in 1/6 of the Cu–Cu pairs at 3.74 Å and 1/3 at 5.28 Å", "energy_meV_per_magnetic_atom": 12.8}, {"order": "spins opposed in all of the Cu–Cu pairs at 3.74 Å and none at 5.28 Å", "energy_meV_per_magnetic_atom": 16.4}]}, "ground_state": {"method": "r²SCAN+U", "program": "dft", "energy_above_hull_meV_per_atom": 30}, "notes_on_the_results": {"notes": ["By their coarse meshes of k-points, the list's energies can be several meV off.", "The polarisation is averaged over about 0.1 eV, and is negative since it favours the minority spin.", "The magnetic order is undecided, since the lowest states are too close to rank with confidence. One of them has a net moment of 0.7 μB per formula unit, and the values are for another.", "This is the lowest state found from nine collinear starts. The list's distances and energies, per Cu, are from rougher runs with fewer k-points, on the structure relaxed from parallel spins. With the full k-points, and relaxed only where that promised a gain, the best other state lies 1.8 meV per Cu higher. The list leaves out further states, from +17.5 up.", "The ground state's Fermi level lies about 0.3 eV above a gap of about 0.7 eV, with 1 electron between them for every 20 atoms. It is a half-metal, with its gap in the majority spin.", "The crystal comes out as a metal with its U, which suits insulators: a U favours moments, and an order of charges or orbitals that would open a gap can be missed."]}}